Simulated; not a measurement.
{"title": "the dangling bond of (*Si)₃Si• taking F from CH₃F, on Si(111), with one F on each top Si atom", "sort": "a dangling bond's halogenation", "process": "chemical etching, by neutral molecules or atoms in a vacuum, with no ions, light or solvent", "equation": "(*Si)₃Si• + CH₃F(g) → (*Si)₃SiF + CH₃(g)", "notation": "A star marks an atom that is bound to the rest of the solid, a dot a dangling bond, and (g) one molecule or atom in the gas.", "surface": "Si(111), with one F on each top Si atom. On the reacting Si atom, F was taken off, which leaves a dangling bond.", "molecules": ["CH₃F, fluoromethane"], "series": [{"series": "A dangling bond takes a halogen from a molecule (the surface: Si(111), with one F on each top Si atom; the site: 1; the atom's end groups: none; the atom's bonds to the solid: 3)", "what_changes": "the etchant", "here": "CH₃F"}, {"series": "A dangling bond takes a halogen from a molecule (the etchant: CH₃F; the atom's end groups: none; the atom's bonds to the solid: 3)", "what_changes": "the surface and its site", "here": "Si(111), with one F on each top Si atom; site 1; (*Si)₃Si"}], "method": {"slab": "The slab was cut from the bulk crystal, with 3 bilayers and an H-capped back. The lowest bilayer and its H are held. For this record DFT relaxed all but the 27 held atoms of the slab's 71 (Si₅₄H₉F₈), in a periodic cell of 11.53 by 11.53 Å at 120° (1.15 nm²) that is 27.5 Å high.", "dft": "Plane-wave PAW DFT, with a cutoff of 570 eV (around which the plane waves fade out), a 2×2 mesh of k-points shifted from Γ by 0.5 and 0.5 of a step, Gaussian smearing of 0.01 eV and a dipole correction. Each gas is one molecule in a box, at the same cutoff. Structures were converged on r²SCAN+rVV10's own forces, to 0.03 eV/Å unless a doubt says otherwise, by our optimiser, in which a learned potential only chooses the next point. Each energy is then a single point with a search for lower electronic states, magnetic ones included. The values in HSE06-D3(BJ), rev-vdW-DF2 and RPBE are such single points on r²SCAN+rVV10's structures, and not those methods' own minima or saddles. RPBE has no dispersion term, so can put a state that dispersion binds, as it does a large adsorbed molecule, far too high.", "search": "Paths were searched with the potential PET-MAD (PET-MAD-S 1.6, learned from r²SCAN without spin), with D3(BJ) added. From 1 choice of reacting atoms it relaxed 105 poses with the bonds half made, tried to climb from 11 of them to saddles, and drove the bonds from 10 other starts, and found 21 paths, repeats included. 4 of the lowest paths were then tried in DFT. The record gives one that runs downhill from the gas if there is one, and otherwise the lowest, preferring those without side reactions. Each saddle has a negative curvature in DFT, and was followed down on both sides. A lower path, or another reaction altogether, may exist. Any barrier between the gas and the path's start wasn't searched for in DFT. Beside those counts, a second search from 29 new starts, with another learned potential, offered DFT two further paths. The path that is given came from it. The lowest product was also sought by a second search, from new starts.", "clusters": "A value “on a cluster” is the slab's in HSE06-D3(BJ), plus the named method's less HSE06-D3(BJ)'s on CH12FSi4, which is cut from each structure around the reacting atoms, with H on its 9 cut bonds. A gas is its own cluster. Those runs are the DFT code's, all-electron and scalar-relativistic, with the functionals in x2c-TZVPPall with added diffuse functions, and with no counterpoise correction. CCSD(T) is on restricted Hartree–Fock orbitals, with a frozen core and frozen natural orbitals, in x2c-TZVPPall, and MP2 adds the step to x2c-QZVPPall with diffuse functions, without extrapolating. Whatever the cluster leaves out, such as most of a molecule's binding by dispersion, stays the hybrid's. As a test of the cut, the change from r²SCAN+rVV10 to HSE06-D3(BJ) in the reaction energy differs by 0.08 eV between cluster and slab, or 8% of that value.", "zero_point_terms": "They are harmonic, from the vibrations of 9 atoms at and around the reacting bonds, with all the others held.", "warnings": "The optimiser's points go through the program's interface for dynamics, which can warn of a trajectory's energy whenever the search jumps to an unrelated structure. A real change of electronic state at a given structure shows against its single point, and is then listed as a doubt."}, "known_errors": ["For five abstractions of H from silanes and germane by H or Br atoms in the gas, whose measured activation energies are 0.03 to 0.22 eV, r²SCAN+rVV10 and HSE06-D3(BJ) gave no barrier, and CCSD(T) on r²SCAN+rVV10's paths was 67% too low, so all missed our mark.", "In a random 44 steps with a whole barrier, a harder search from another seed moved that by a mean 0.04 eV (3%), and lowered no highest saddle by over 0.05 eV, but in two it found only a barrier 0.3 or 0.5 eV (5 or 48%) higher. Of eight with a partial or stray path, it lowered one by 1.05 eV (75% of those barriers' mean). Of 11 with no barrier, it gave a saddle in one. ", "Energies are electronic ones, extrapolated to no smearing, with no zero-point, thermal or entropy terms and no spin–orbit coupling. They hold for this slab and coverage, and the slab's size wasn't varied for this case."], "doubts": ["Semilocal DFT spreads an unpaired electron too widely, which usually lowers a radical's barriers, and can remove them.", "The full, ordered layer is an idealised ending.", "Some of these results are doubtful; see the notes after them."], "reacting_bonds": {"mechanism_searched": "The reacting Si atom takes F from the molecule, whose rest leaves as a radical. Its taking H instead wasn't searched, and may be easier.", "site_and_mechanism": "directly", "bonds_to_form": ["Si46–F76"], "bonds_to_break": ["F76–C72"]}, "outcome": "One saddle was found on the path.", "values": [{"quantity": "barrier", "definition": "The energy of the saddle less that of the path's start.", "eV": {"r²SCAN+rVV10": 0.53, "CCSD(T) on a cluster": null, "HSE06-D3(BJ)": 0.75, "rev-vdW-DF2": 0.39, "RPBE": 0.6, "ωB97M-V on a cluster": null}, "agreement": "The slab's 3 methods with dispersion span 0.36 eV, or 68% of r²SCAN+rVV10's value.", "zero_point_term_to_add_eV": {"r²SCAN+rVV10": -0.06}}, {"quantity": "saddle's energy from the gas", "definition": "The energy of the saddle less that of the reactants apart. It's negative where the saddle lies below the gas's level.", "eV": {"r²SCAN+rVV10": 0.24, "CCSD(T) on a cluster": null, "HSE06-D3(BJ)": 0.51, "rev-vdW-DF2": 0.13, "RPBE": 0.67, "ωB97M-V on a cluster": null}, "agreement": "The slab's 3 methods with dispersion agree on the sign, and span 0.38 eV, or 158% of r²SCAN+rVV10's value. RPBE, without dispersion, has the same sign as r²SCAN+rVV10.", "zero_point_term_to_add_eV": {"r²SCAN+rVV10": -0.03}}, {"quantity": "reverse barrier", "definition": "The energy of the saddle less that of the path's end.", "eV": {"r²SCAN+rVV10": 1.31, "CCSD(T) on a cluster": null, "HSE06-D3(BJ)": 1.32, "rev-vdW-DF2": 0.94, "RPBE": 1.26, "ωB97M-V on a cluster": null}, "agreement": "The slab's 3 methods with dispersion span 0.38 eV, or 29% of r²SCAN+rVV10's value.", "zero_point_term_to_add_eV": {"r²SCAN+rVV10": 0.1}}, {"quantity": "largest rise", "definition": "Each method's own largest rise from one state to a later one, between the reactants and the products, among the states that it calculated. In r²SCAN+rVV10 it's from the path's start to the saddle.", "eV": {"r²SCAN+rVV10": 0.53, "CCSD(T) on a cluster": null, "HSE06-D3(BJ)": 0.75, "rev-vdW-DF2": 0.39, "RPBE": 0.67, "ωB97M-V on a cluster": null}, "agreement": "The slab's 3 methods with dispersion span 0.36 eV, or 68% of r²SCAN+rVV10's value.", "zero_point_term_to_add_eV": {"r²SCAN+rVV10": -0.06}}, {"quantity": "adsorption energy", "definition": "The energy of the path's start less that of the reactants apart. It's negative where the gas binds, before it reacts. Only places near the reacting sites were searched.", "eV": {"r²SCAN+rVV10": -0.29, "CCSD(T) on a cluster": -0.22, "HSE06-D3(BJ)": -0.24, "rev-vdW-DF2": -0.26, "RPBE": 0.08, "ωB97M-V on a cluster": -0.25}, "agreement": "The slab's 3 methods with dispersion agree on the sign, and span 0.05 eV, or 17% of r²SCAN+rVV10's value. RPBE, without dispersion, has the opposite sign to r²SCAN+rVV10.", "zero_point_term_to_add_eV": {"r²SCAN+rVV10": 0.03}}, {"quantity": "reaction energy", "definition": "The energy of the products apart less that of the reactants apart. It's negative where the step releases energy. The surface after was relaxed from this path's end, and may not be in its lowest form.", "eV": {"r²SCAN+rVV10": -0.96, "CCSD(T) on a cluster": -0.88, "HSE06-D3(BJ)": -0.7, "rev-vdW-DF2": -0.7, "RPBE": -0.65, "ωB97M-V on a cluster": -0.85}, "agreement": "The slab's 3 methods with dispersion agree on the sign, and span 0.26 eV, or 27% of r²SCAN+rVV10's value. RPBE, without dispersion, has the same sign as r²SCAN+rVV10.", "zero_point_term_to_add_eV": {"r²SCAN+rVV10": -0.18}}, {"quantity": "reaction energy before anything leaves", "definition": "The energy of the path's end less that of the reactants apart.", "eV": {"r²SCAN+rVV10": -1.07, "CCSD(T) on a cluster": -0.97, "HSE06-D3(BJ)": -0.81, "rev-vdW-DF2": -0.82, "RPBE": -0.59, "ωB97M-V on a cluster": -0.95}, "agreement": "The slab's 3 methods with dispersion agree on the sign, and span 0.26 eV, or 24% of r²SCAN+rVV10's value. RPBE, without dispersion, has the same sign as r²SCAN+rVV10.", "zero_point_term_to_add_eV": {"r²SCAN+rVV10": -0.13}}, {"quantity": "desorption energy of what leaves", "definition": "The energy of the products apart less that of the path's end. It includes the surface's relaxation afterwards, and no barrier to it was searched for.", "eV": {"r²SCAN+rVV10": 0.11, "CCSD(T) on a cluster": 0.1, "HSE06-D3(BJ)": 0.11, "rev-vdW-DF2": 0.12, "RPBE": -0.07, "ωB97M-V on a cluster": 0.1}, "agreement": "The slab's 3 methods with dispersion agree on the sign, and span 0.01 eV, or 9% of r²SCAN+rVV10's value. RPBE, without dispersion, has the opposite sign to r²SCAN+rVV10.", "zero_point_term_to_add_eV": {"r²SCAN+rVV10": -0.05}}], "notes": ["A separate search over sites and conformers found no product of this equation alone that lies more than 0.05 eV below this path's.", "CCSD(T) on a cluster gave no energy for the saddle. A closed shell or a doublet on the cluster can't stand for the slab's spin.", "ωB97M-V on a cluster gave no energy for the saddle. A closed shell or a doublet on the cluster can't stand for the slab's spin."], "states": {"about": "All of these are r²SCAN+rVV10's, unless a key names another method. An atom's number is its place in the cell, and a bonded neighbour is any atom within about 1.3 times the sum of the covalent radii, which at a saddle can be a mere contact. Energies count from the surface before the step, with any arriving gas far away. An imaginary wavenumber is from DFT's curvature along a direction that the optimiser's model gave, so its size is a lower limit. Stiff vibrations are the harmonic ones above 1300 cm⁻¹, of the atoms around the reacting bonds alone. Bader's charges are left out where their basins were doubtful, and on a slab with covalent bonds between like atoms, where their signs can mislead. Löwdin's are on another scale, and are too positive by the electrons that their orbitals miss, as their mean shows. Atoms' moments are Hirshfeld's. A slab's gap and edges are those of the whole thin slab at its k-points, surface states and underside included, so they aren't the material's own. Those points omit Γ, so they can overstate even the slab's gap, and serve only to compare states. Where a molecule has no bound empty level, its LUMO is a state of its box. The dipole is the whole cell's, and is positive where its positive end is on top.", "in_order": [{"state": "the surface before the step", "is": "a minimum", "bonded_neighbours_Å": {"Si46": "Si45 2.32, Si43 2.32, Si37 2.33"}, "loewdin_charges_e": {"Si46": 0.08, "mean of all atoms": 0.05}, "moments_muB": {"cell": 1.0, "Si46": 0.6}, "gap_eV": {"r²SCAN+rVV10": 1.18, "HSE06-D3(BJ)": 1.57}, "band_edges_from_the_vacuum_eV": {"r²SCAN+rVV10": {"highest_filled": -6.63, "lowest_empty": -5.45}, "HSE06-D3(BJ)": {"highest_filled": -6.97, "lowest_empty": -5.4}}, "dipole_e_Å": -1.08}, {"state": "the arriving gas", "is": "a molecule of CH₃F", "lengths_Å": {"F76–C72": 1.39}, "stiff_vibrations_per_cm": [1481, 1491, 1491, 3025, 3110, 3112], "bonded_neighbours_Å": {"C72": "H74 1.09, H75 1.09, H73 1.09, F76 1.39", "F76": "C72 1.39"}, "loewdin_charges_e": {"C72": -0.08, "F76": -0.31, "mean of all atoms": 0.05}, "homo_lumo_gap_eV": {"r²SCAN+rVV10": 8.36, "HSE06-D3(BJ)": 9.09}}, {"state": "the path's start", "is": "a minimum", "energy_eV": -0.29, "lengths_Å": {"Si46–F76": 2.81, "F76–C72": 1.41}, "stiff_vibrations_per_cm": [1474, 1482, 1490, 3041, 3130, 3152], "bonded_neighbours_Å": {"Si46": "Si43 2.32, Si37 2.32, Si45 2.32", "C72": "H74 1.09, H73 1.09, H75 1.09, F76 1.41", "F76": "C72 1.41"}, "loewdin_charges_e": {"Si46": 0.1, "C72": -0.1, "F76": -0.3, "mean of all atoms": 0.05}, "moments_muB": {"cell": 1.0, "Si46": 0.56}, "gap_eV": {"r²SCAN+rVV10": 1.12, "HSE06-D3(BJ)": 1.47}, "dipole_e_Å": -0.71}, {"state": "the saddle", "is": "a saddle", "energy_eV": 0.24, "lengths_Å": {"Si46–F76": 1.79, "F76–C72": 1.69}, "angles_deg": {"C72–F76–Si46": 131}, "imaginary_wavenumber_per_cm": 830, "stiff_vibrations_per_cm": [1422, 1432, 3095, 3270, 3278], "bonded_neighbours_Å": {"Si46": "F76 1.79, Si37 2.31, Si45 2.32, Si43 2.33", "C72": "H73 1.08, H74 1.08, H75 1.08, F76 1.69", "F76": "C72 1.69, Si46 1.79"}, "loewdin_charges_e": {"Si46": 0.46, "C72": -0.16, "F76": -0.32, "mean of all atoms": 0.05}, "moments_muB": {"cell": 0.1, "C72": 0.14}, "gap_eV": {"r²SCAN+rVV10": 0.0, "HSE06-D3(BJ)": 0.0}, "dipole_e_Å": -0.34}, {"state": "the path's end", "is": "a minimum", "energy_eV": -1.07, "lengths_Å": {"Si46–F76": 1.6, "F76–C72": 3.13}, "stiff_vibrations_per_cm": [1399, 1402, 3114, 3293, 3294], "bonded_neighbours_Å": {"Si46": "F76 1.60, Si37 2.34, Si43 2.34, Si45 2.35", "C72": "H75 1.08, H73 1.08, H74 1.08", "F76": "Si46 1.60"}, "loewdin_charges_e": {"Si46": 0.73, "C72": -0.47, "F76": -0.46, "mean of all atoms": 0.05}, "moments_muB": {"cell": 1.0, "C72": 0.79}, "gap_eV": {"r²SCAN+rVV10": 0.64, "HSE06-D3(BJ)": 1.16}, "dipole_e_Å": -1.15}, {"state": "the surface after the step", "is": "a minimum", "lengths_Å": {"Si46–F76": 1.6}, "bonded_neighbours_Å": {"Si46": "F76 1.60, Si37 2.34, Si45 2.34, Si43 2.35", "F76": "Si46 1.60"}, "loewdin_charges_e": {"Si46": 0.73, "F76": -0.46, "mean of all atoms": 0.05}, "gap_eV": {"r²SCAN+rVV10": 1.29, "HSE06-D3(BJ)": 1.73}, "band_edges_from_the_vacuum_eV": {"r²SCAN+rVV10": {"highest_filled": -6.8, "lowest_empty": -5.51}, "HSE06-D3(BJ)": {"highest_filled": -7.18, "lowest_empty": -5.45}}, "dipole_e_Å": -1.21}, {"state": "the leaving gas", "is": "a molecule of CH₃", "stiff_vibrations_per_cm": [1402, 1403, 3117, 3294, 3295], "bonded_neighbours_Å": {"C72": "H75 1.08, H74 1.08, H73 1.08"}, "loewdin_charges_e": {"C72": -0.48, "mean of all atoms": 0.04}, "moments_muB": {"molecule": 1.0, "C72": 0.82}, "homo_lumo_gap_eV": {"r²SCAN+rVV10": 3.84, "HSE06-D3(BJ)": 4.4}}]}, "structures": {"about": "Positions in Å of the reacting groups and the atoms that hold them, with the vacuum along +z. The minima and saddles are r²SCAN+rVV10's. The slab is periodic in its plane, so two bonded atoms may be printed a cell apart.", "the path's start": "Si37 5.77 5.54 13.80; Si43 1.92 5.55 13.75; Si45 3.85 2.23 13.79; Si46 3.83 4.45 14.47; C72 4.35 3.19 17.86; H73 4.65 3.74 18.76; H74 4.51 2.12 17.98; H75 3.31 3.41 17.61; F76 5.16 3.63 16.80", "the saddle": "Si37 5.80 5.55 13.73; Si43 1.92 5.55 13.74; Si45 3.85 2.20 13.75; Si46 3.87 4.44 14.34; C72 3.32 3.53 17.32; H73 3.63 4.12 18.17; H74 3.85 2.61 17.15; H75 2.27 3.56 17.07; F76 3.99 4.53 16.12", "the path's end": "Si37 5.77 5.55 13.76; Si43 1.92 5.55 13.76; Si45 3.84 2.22 13.82; Si46 3.84 4.46 14.53; C72 3.82 2.20 18.21; H73 4.70 2.82 18.29; H74 3.92 1.13 18.19; H75 2.84 2.66 18.20; F76 3.85 4.54 16.13"}, "notes_on_the_results": {"doubts": ["In the saddle the total moment doesn't fit the number of electrons, since levels are partly filled over the k-points. That is no true spin state of one reacting site."]}, "run_times": ["r²SCAN+rVV10 relaxation, with the learned potential PET-MAD choosing the steps, 9 runs (71 to 76 atoms): 90 to 281 s each on 16 vCPUs (AMD EPYC, Intel Xeon).", "r²SCAN+rVV10 single point, with a search for lower electronic states, 12 runs (71 to 76 atoms): 81 to 441 s each on 16 vCPUs (AMD EPYC, Intel Xeon).", "search for the step's paths with the learned potential PET-MAD and D3(BJ) (76 atoms): 979 s on 16 vCPUs (AMD EPYC).", "starts for a second search with the learned potential PET-MAD and D3(BJ) (76 atoms): 182 s on 8 vCPUs (AMD EPYC).", "searches for saddles and their ends with a learned potential, and not DFT (76 atoms): 8 s on one shared H100.", "single points on a second search's paths with the learned potential PET-MAD and D3(BJ) (76 atoms): 88 s on 4 vCPUs (AMD EPYC).", "r²SCAN+rVV10 relaxation of a molecule in the DFT code, with the learned potential PET-MAD choosing the steps, 3 runs (4 to 5 atoms): 12 to 114 s each on 8 vCPUs (AMD EPYC, Intel Xeon).", "r²SCAN+rVV10 single point of a molecule in the DFT code, with a search for lower electronic states, 3 runs (4 to 5 atoms): 22 to 100 s each on 8 vCPUs (AMD EPYC, Intel Xeon).", "r²SCAN+rVV10 search for saddles and their ends in the DFT code, with the learned potential PET-MAD choosing the steps (76 atoms): 5,776 s on 16 vCPUs (Intel Xeon).", "search for the lowest product with the learned potential PET-MAD and D3(BJ) (76 atoms): 69 s on 16 vCPUs (Intel Xeon).", "first guesses at the step's saddles with the learned potential PET-MAD and D3(BJ) (76 atoms): 226 s on 16 vCPUs (AMD EPYC).", "relaxations with a learned potential, and not DFT (72 atoms): 13 s on one shared H100.", "checks of the proposed structures with the learned potential PET-MAD and D3(BJ) (76 atoms): 38 s on 8 vCPUs (AMD EPYC).", "rev-vdW-DF2 single point of a molecule in the DFT code, with a search for lower electronic states, 2 runs (4 to 5 atoms): 15 to 67 s each on 8 vCPUs (AMD EPYC, Intel Xeon).", "RPBE single point of a molecule in the DFT code, with a search for lower electronic states, 2 runs (4 to 5 atoms): 9 to 20 s each on 8 vCPUs (AMD EPYC, Intel Xeon).", "HSE06-D3(BJ) single point of a molecule in the DFT code, with a search for lower electronic states, 2 runs (4 to 5 atoms): 16 to 54 s each on 8 vCPUs (AMD EPYC, Intel Xeon).", "rev-vdW-DF2 single point, with a search for lower electronic states (71 atoms): 54 s on 16 vCPUs (AMD EPYC).", "RPBE single point, with a search for lower electronic states (71 atoms): 51 s on 16 vCPUs (AMD EPYC).", "HSE06-D3(BJ) single point, with a search for lower electronic states (71 atoms): 17 s on one H200.", "rev-vdW-DF2 single points on 4 structures in the DFT code, with a search for lower electronic states (76 atoms): 415 s on 16 vCPUs (AMD EPYC).", "RPBE single points on 4 structures in the DFT code, with a search for lower electronic states (76 atoms): 968 s on 16 vCPUs (Intel Xeon).", "HSE06-D3(BJ) single points on 4 structures in the DFT code, with a search for lower electronic states (76 atoms): 2,436 s on 16 vCPUs (AMD EPYC).", "r²SCAN+rVV10 force constants by finite differences in the DFT code, 5 runs (71 to 76 atoms): 277 to 2,924 s each on 16 vCPUs (AMD EPYC, AMD EPYC 9755).", "r²SCAN+rVV10 force constants by finite differences in the DFT code, 2 runs (4 to 5 atoms): 70 to 362 s each on 8 vCPUs (AMD EPYC, Intel Xeon).", "single points of a molecule or a capped cluster in HSE06-D3(BJ), ωB97M-V, r²SCAN+rVV10, in a triple-zeta basis, in the DFT code, 6 runs (4 to 18 atoms): 3 to 29 s each on 8 vCPUs (AMD EPYC, AMD EPYC 9755).", "CCSD(T) of a molecule or a capped cluster in a triple-zeta basis, with MP2 in a quadruple-zeta one, in the DFT code, 4 runs (4 to 14 atoms): 6 to 151 s each on 8 vCPUs (AMD EPYC, AMD EPYC 9755, Intel Xeon).", "CCSD(T) of a molecule or a capped cluster in a triple-zeta basis, with MP2 in a quadruple-zeta one, in the DFT code, 2 runs (18 atoms): 152 to 192 s each on 16 vCPUs (AMD EPYC 9755)."]}